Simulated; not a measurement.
{"formula": "CsDyCdSe3", "space_group": "Cmcm", "property": "an insulator's optical gap, which is its quasiparticle gap less the exciton's binding", "method": {"name": "G₀W₀ with the Wannier–Mott model, starting from the crystal as relaxed in r²SCAN+rVV10", "program": "dft", "as_run": ["Optical gap by G₀W₀, with the Wannier–Mott model in place of the Bethe–Salpeter equation, in the DFT code, from r²SCAN's states on its structure from r²SCAN+rVV10. Spin–orbit coupling, phonons and the ions' screening are left out."], "by_quantity": ["optical gap: G₀W₀ and the Wannier–Mott model, for the lowest exciton, which may be dark or indirect; with the binding by the Wannier–Mott model"], "in_general": "The lowest singlet exciton's binding energy is taken off G₀W₀'s gap from r²SCAN, which copper can make 1 eV too low. Spin–orbit coupling, phonons and the ions' screening are left out. The result missed 45 measured optical gaps above 3 eV by 0.4 eV on average, against HSE06's 0.8. It was 0.3 eV too high in d⁰ and f⁰ oxides under 5 eV, probably partly because our basis is incomplete, and averaged 0.3 too low above 5 eV. The DFT code calculates the quasiparticle levels and solves the equation. Our own scripts extrapolate both in k-points and basis, subtract the binding from the gap, and use the Wannier–Mott formula for an exciton that is too wide.", "caveats": ["No parameter was fitted to measurement, but r²SCAN is G₀W₀'s usual start here because it came nearest to measured gaps in tests, which may have included this crystal.", "Our PAW files hold the 4f electrons of Dy in the core, as those of a trivalent ion, so its 4f moments and levels are left out unless a method treats that shell by name."]}, "notes": ["Optical gap by G₀W₀, with the Wannier–Mott model in place of the Bethe–Salpeter equation, in the DFT code, from r²SCAN's states on its structure from r²SCAN+rVV10. Spin–orbit coupling, phonons and the ions' screening are left out.", "The 4f electrons of Dy are held in the core, so this is the gap between the other bands, and any 4f level inside it is missed. There is no harder PAW file with that core, so every run has the usual one for Dy."], "caution": "Some of these results are doubtful; see the notes after them.", "values": {"optical_gap_by_G₀W₀_and_the_Wannier–Mott_model_in_eV": "3.61 (with the binding by the Wannier–Mott model)", "energy_of_the_lowest_direct_exciton_by_G₀W₀_and_the_Wannier–Mott_model_in_eV": 3.61, "excess_of_the_least_direct_gap_over_the_band_gap_by_G₀W₀_before_the_exciton_in_eV": 0, "binding_energy_of_the_exciton_that_the_optical_gap_counts_in_eV": "0.1 (by the Wannier–Mott model)", "band_gap_by_G₀W₀_before_the_exciton_in_eV": 3.71, "is_found_to_have_a_dark_or_weak_lowest_exciton_with_no_bright_line_within_0.4_eV_(counted_as_no_if_its_brightness_isn't_calculated)": false}, "structure": {"cell": {"a": 4.239, "b": 15.825, "c": 11.058}, "sites": [["Cs", "4c", 0, 0.257, 0.25], ["Dy", "4a", 0, 0, 0], ["Cd", "4c", 0, 0.543, 0.25], ["Se", "4c", 0, 0.9407, 0.25], ["Se", "8f", 0, 0.3792, 0.5439]], "relaxed_in": "r²SCAN+rVV10", "starting_structure": "a measured one from the Crystallography Open Database"}, "notes_on_the_results": {"notes": ["Band gap by G₀W₀: 3.71 eV, direct, at Γ. In r²SCAN+rVV10 the conduction-band bottom lies elsewhere, at the zone-boundary point k = (0, 1, 0). G₀W₀ puts the band there 0.18 eV above its own bottom. Here k is in the reciprocal axes of the conventional cell.", "The exciton is too wide for the equation's k-meshes, so its binding there isn't settled. The Wannier–Mott model stands in, with r²SCAN's masses and an electronic permittivity of 5.13 by perturbation theory. It gives a binding energy of 0.10 eV. The exciton's brightness isn't calculated.", "Optical gap: 3.61 eV, with a numerical error of about 0.08 eV."], "on_the_method": {"caveats": ["The exciton is too wide for the equation's k-meshes, so its binding there isn't settled. The Wannier–Mott model stands in, with r²SCAN's masses and an electronic permittivity of 5.13 by perturbation theory. It gives a binding energy of 0.10 eV."], "uncertainty_of_the_calculation": {"optical gap": "0.08 eV"}}}, "run_times": {"this_calculation": ["G₀W₀@r²SCAN quasiparticle energies with their ground state, 3 runs (12 atoms): from 29 s (4 k-points, 930 bands, 100 eV screening cutoff) to 69 s (10 k-points, 930 bands, 100 eV screening cutoff) on 4 vCPUs (AMD EPYC), summing to 2.7 min.", "G₀W₀@r²SCAN quasiparticle energies with their ground state, 2 runs (12 atoms): 60 s (20 k-points, 930 bands, 100 eV screening cutoff) and 66 s (4 k-points, 1,873 bands, 165 eV screening cutoff) on 16 vCPUs.", "G₀W₀@r²SCAN quasiparticle energies with their ground state (12 atoms, 4 k-points, 3,619 bands, 260 eV screening cutoff): 2.3 min on 60 vCPUs (AMD EPYC).", "r²SCAN+rVV10 single point with band energies (12 atoms, 24 k-points, bands at 8 k-points): 10 s on 4 vCPUs (AMD EPYC).", "r²SCAN single point, 2 runs (12 atoms): 11 s (24 k-points) and 24 s (120 k-points) on 4 vCPUs (AMD EPYC).", "r²SCAN single point with band energies, 2 runs (12 atoms): 15 s (24 k-points, bands at 49 k-points) and 21 s (120 k-points, bands at 53 k-points) on 16 vCPUs (Intel Xeon).", "r²SCAN single point with band energies, 2 runs (12 atoms): 11 s (24 k-points, bands at 8 k-points) and 14 s (120 k-points, bands at 15 k-points) on 4 vCPUs (AMD EPYC).", "r²SCAN DFPT permittivity and Born charges with their ground state (12 atoms, 81 k-points, 768-point k-mesh for the field's response in a reduced basis): 8.4 min on 16 vCPUs (Intel Xeon).", "BSE@r²SCAN singlet and triplet excitons with their ground state and RPA screening, 4 runs (12 atoms, 9 valence and 6 conduction bands, 298 empty bands in the screening, 50 eV screening cutoff): from 68 s (20 k-points) to 7.4 min (81 k-points) on 16 vCPUs, summing to 14 min.", "Together these used 9.1 vCPU-hours."]}}